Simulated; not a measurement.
{"formula": "NaSmP2S6", "space_group": "P2_1/c", "property": "the gap and the moments in a hybrid functional", "method": {"name": "a hybrid functional, starting from the crystal as relaxed in r²SCAN", "program": "dft", "settings": {"hybrid": "B3LYP"}, "run_in": "B3LYP", "as_run": ["The DFT code calculated the crystal as relaxed in r²SCAN, with no atom moved, in B3LYP, which has 20% exact exchange at every range, with parameters fitted to molecules."], "in_general": "Bands and any moments are made self-consistent in the hybrid from the ground state's magnetic order, with atoms held and without spin–orbit coupling. The less a crystal screens, the more exact exchange it needs. In our tests against 125 nonmagnetic solids' measured gaps, HSE06 was mostly nearer where PBE0 gave under 5 eV, which averaged 0.5 too wide. PBE0 was nearer above. Beyond 6.5 eV both fell short. The DFT code gives the levels and the moments, and our own scripts find the band edges among them.", "caveats": ["The 4f electrons of Sm are held in the core, so these bands lack their levels, some of which may really lie inside a gap.", "Our PAW files hold the 4f electrons of Sm in the core, as those of a trivalent ion, so its 4f moments and levels are left out unless a method treats that shell by name."]}, "notes": ["The DFT code calculated the crystal as relaxed in r²SCAN, with no atom moved, in B3LYP, which has 20% exact exchange at every range, with parameters fitted to molecules.", "The 4f electrons of Sm are held in the core, so these bands lack their levels, some of which may really lie inside a gap."], "structure": {"cell": {"a": 11.722, "b": 7.356, "c": 11.123, "beta": 111.6}, "sites": [["Na", "4e", 0.1425, 0.1114, 0.3764], ["Sm", "4e", 0.3473, 0.611, 0.5898], ["P", "4e", 0.1926, 0.6147, 0.2456], ["P", "4e", 0.3243, 0.1031, 0.7484], ["S", "4e", 0.0869, 0.5056, 0.3316], ["S", "4e", 0.1215, 0.6991, 0.0607], ["S", "4e", 0.2189, 0.2037, 0.131], ["S", "4e", 0.3049, 0.6863, 0.8523], ["S", "4e", 0.4065, 0.1866, 0.9348], ["S", "4e", 0.4492, 0.5207, 0.1868]], "relaxed_in": "r²SCAN", "starting_structure": "a measured one from the Crystallography Open Database"}, "values": {"band_gap_by_B3LYP_in_eV": 4.19}, "notes_on_the_results": {"notes": ["Band gap (B3LYP): 4.19 eV, indirect, from a point near k = (0.3, 0.3, −0.36) to a point near k = (0.04, 0, −0.4). The least direct gap is 4.27 eV, at Γ. r²SCAN's own gap is 3.15 eV, and its least direct gap is 3.23 eV. Here k is in the reciprocal axes of the conventional cell."]}, "run_times": {"this_calculation": ["B3LYP single point with band energies (40 atoms, 9 k-points, bands at 10 k-points): 9.6 min on 32 vCPUs (Intel Xeon)."]}}